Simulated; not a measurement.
{"formula": "PdCu14Zn", "space_group": "Amm2", "property": "electric field gradients and quadrupole couplings", "method": {"name": "r²SCAN", "program": "dft", "known_error": "In our tests on 74 crystals, 83 quadrupole couplings of various elements lay typically 10% from the measured ones, and within 25% four times in five, though small ones can be far off."}, "caution": "Some of these results are doubtful; see the notes after them.", "values": {"sites": null}, "structure": {"cell": {"a": 8.377, "b": 5.08, "c": 8.883}, "sites": [["Pd", "2a", 0, 0, 0], ["Cu", "2b", 0.5, 0, 0.1714], ["Cu", "2b", 0.5, 0, 0.6698], ["Cu", "4c", 0.2503, 0, 0.3346], ["Cu", "4c", 0.2557, 0, 0.8335], ["Cu", "4d", 0, 0.2498, 0.75], ["Cu", "4e", 0.5, 0.2483, 0.4196], ["Cu", "8f", 0.2564, 0.2488, 0.5864], ["Zn", "2a", 0, 0, 0.501]], "relaxed_in": "r²SCAN", "starting_structure": "a calculated one from the Alexandria database"}, "ground_state": {"method": "r²SCAN", "program": "dft", "energy_above_hull_meV_per_atom": 31, "magnetic_order": "none"}, "notes_on_the_results": {"notes": ["The gradients are for atoms at rest. Vzz is the tensor's principal value of largest size, in 10²¹ V/m², and η its asymmetry. C_Q is the size of eQVzz/h, for ⁶³Cu, which has spin 3/2 and Q = −220 mb (Stone, IAEA, INDC(NDS)-0833, 2021). A site's number counts its element's sites in the structure's order. None is given as a value, since a gradient at Cu didn't settle.", "The gradient at Cu1 didn't settle, since its Vzz of about +0.11 changes by 0.17 on a coarser mesh of k-points.", "The gradient at Cu2 didn't settle, since its Vzz of about −0.44 changes by 0.19 on a coarser mesh of k-points.", "At Cu3, Vzz = +0.70 along its bonds to Cu and Zn and η = 0.69, so ⁶³Cu has C_Q = 3.72 MHz and its NQR line at 2.00 MHz. A coarser mesh of k-points changes it by 10%.", "At Cu4, Vzz = −1.27 along its bonds to Cu and Pd and η = 0.05, so ⁶³Cu has C_Q = 6.78 MHz and its NQR line at 3.39 MHz. A coarser mesh of k-points changes it by 8%.", "At Cu5, Vzz = −2.63 towards a neighbouring Pd and η = 0.70, so ⁶³Cu has C_Q = 14.0 MHz and its NQR line at 7.54 MHz.", "The gradient at Cu6 didn't settle, since its Vzz of about −0.14 changes by 0.18 on a coarser mesh of k-points.", "At Cu7, Vzz = −1.54 along its bonds to Cu and Pd and η = 0.58, so ⁶³Cu has C_Q = 8.18 MHz and its NQR line at 4.32 MHz.", "By Löwdin's projections, Cu4's d orbitals hold 9.81 electrons, and dxy + dx²−y² − (dxz + dyz)/2 − dz² is 0.00, with z along the axis of Vzz; Cu5's d orbitals hold 9.80 electrons, and dxy + dx²−y² − (dxz + dyz)/2 − dz² is +0.01, with z along the axis of Vzz; Cu7's d orbitals hold 9.81 electrons, and dxy + dx²−y² − (dxz + dyz)/2 − dz² is 0.00, with z along the axis of Vzz. These counts move charge from anions to cations, so they compare only between sites with like neighbours, and to about 0.03 electron. A positive imbalance makes Vzz more positive, but uneven p orbitals, which aren't counted, often outweigh it.", "Vzz at other sites: Pd +2.15, Zn −2.85.", "At another element's site that isn't called unsure, a coarser mesh of k-points may change the gradient by up to a quarter, or by 0.04 × 10²¹ V/m² where it is small."]}, "run_times": {"this_property": ["r²SCAN single point with electric field gradients, 2 runs (16 atoms): 76 s (500 k-points) and 1.9 min (1,080 k-points) on 16 vCPUs (Intel Xeon).", "r²SCAN single point (16 atoms, 1,200 k-points): 2.2 min on 16 vCPUs (Intel Xeon).", "Together these used 87 vCPU-minutes."]}}